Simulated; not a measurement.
{"formula": "YWO4Br", "space_group": "C2/m", "property": "band gap under pressure", "method": {"name": "r²SCAN, from cells of slightly less and more volume with the shape and atoms relaxed, at 0 K", "program": "dft", "known_error": "In our tests of r²SCAN on nine mostly stiff crystals without moments, the gap's dE/d ln V was on average 1.0 eV from the measured one and its dE/dP 7 meV per GPa, though a soft crystal's error per GPa can be many times that."}, "notes": ["The slopes leave out spin–orbit coupling, which can change them.", "The remaining notes are on the crystal's structure and ground state.", "The gap in r²SCAN is typically 20 to 30% too narrow, by our tests."], "caution": "Some of these results are doubtful; see the notes after them.", "values": {"gap_slope_with_pressure_meV_per_GPa": -24.5, "gap_slope_with_log_volume_eV": 1.93, "least_direct_gap_slope_with_log_volume_eV": null, "hydrostatic_bulk_modulus_GPa": 78.5}, "structure": {"cell": {"a": 10.499, "b": 7.225, "c": 6.916, "beta": 107.21}, "sites": [["Y", "4i", 0.2311, 0, 0.1217], ["W", "4i", 0.3654, 0, 0.7358], ["O", "4i", 0.3019, 0, 0.4702], ["O", "4i", 0.4584, 0, 0.1933], ["O", "8j", 0.1973, 0.3092, 0.1532], ["Br", "4i", 0.0119, 0, 0.7545]], "relaxed_in": "r²SCAN", "starting_structure": "a calculated one from the Materials Cloud three-dimensional crystals database, as copied in the data set Massive Atomic Diversity"}, "ground_state": {"method": "r²SCAN", "program": "dft", "energy_above_hull_meV_per_atom": 5, "band_gap_eV": 2.6, "band_gap_with_spin_orbit_eV": 2.56, "magnetic_order": "none"}, "notes_on_the_results": {"notes": ["With 2% less and more volume (steps of 0.02 in ln V), and the shape and atoms relaxed, the pressure changes by +1.65 and −1.49 GPa, which is a bulk modulus of 78.5 GPa. Each 1% of volume changes a by 0.23%, b by 0.36% and c by 0.39%, and the angles too.", "The r²SCAN gap changes by −36 meV when squeezed and by +41 meV when stretched, so dE/d ln V is 1.93 eV and dE/dP is −24.5 meV per GPa.", "The least direct gap changes by −31 meV when squeezed and by +22 meV when stretched. Those make no single slope. The squeezed side alone gives a dE/d ln V of 1.55 eV and the stretched side 1.12, and neither counts as a result.", "In this method a strain lowers the structure's energy, so it is mechanically unstable, and these results are for it with its symmetry kept.", "The remaining notes are on the crystal's structure and ground state.", "The crystal lies 5 meV per atom above another structure of this formula, one from the Materials Project in space group P-1."]}, "run_times": {"this_property": ["r²SCAN relaxation in a fixed cell, 9 runs (14 atoms, 180 k-points): from 13 s (3 steps) to 28 s (6 steps) on 16 vCPUs (AMD EPYC), summing to 2.7 min.", "r²SCAN single point with band energies, 2 runs (14 atoms, 48 k-points, bands at 48 k-points): 13 s each on 4 vCPUs (AMD EPYC).", "r²SCAN single point with band energies (14 atoms, 48 k-points, bands at 48 k-points): 7 s on 16 vCPUs (AMD EPYC).", "Together these used 47 vCPU-minutes."]}}